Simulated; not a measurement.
{"formula": "CsInF4", "space_group": "Pbcm", "property": "electric field gradients and quadrupole couplings", "method": {"name": "r²SCAN", "program": "dft", "known_error": "In our tests on 74 crystals, 83 quadrupole couplings of various elements lay typically 10% from the measured ones, and within 25% four times in five, though small ones can be far off."}, "notes": ["The gradients are for atoms at rest. Vzz is the tensor's principal value of largest size. A coupling is the size of eQVzz/h, for the isotope's tabulated quadrupole moment Q (Stone, IAEA, INDC(NDS)-0833, 2021). A site's number counts its element's sites in the structure's order.", "Spin–orbit coupling is left out, which can move the gradients at and beside In. In our tests it moved some heavy elements' by next to nothing, and Bi's in Bi₂Se₃ by over half.", "The remaining notes are on the crystal's structure and ground state.", "The gap of a halide in r²SCAN is typically 25 to 35% too narrow, by our tests."], "caution": "The crystal's structure or ground state is in some doubt; see the notes after the results.", "values": {"sites": {"Cs": {"Vzz_1e21_V_per_m2": 8.1, "asymmetry": 0.55, "isotope": "133Cs", "quadrupole_coupling_size_MHz": 0.672, "highest_NQR_line_MHz": 0.139}, "In": {"Vzz_1e21_V_per_m2": -13.5, "asymmetry": 0.06, "Vzz_axis": "towards a neighbouring F", "isotope": "115In", "quadrupole_coupling_size_MHz": 252, "highest_NQR_line_MHz": 42.0}, "F1": {"Vzz_1e21_V_per_m2": 10.1, "asymmetry": 0.15}, "F2": {"Vzz_1e21_V_per_m2": 10.6, "asymmetry": 0.1}, "F3": {"Vzz_1e21_V_per_m2": 9.51, "asymmetry": 0.03}}}, "structure": {"cell": {"a": 6.651, "b": 8.177, "c": 8.242}, "sites": [["Cs", "4d", 0.4867, 0.2062, 0.25], ["In", "4a", 0, 0, 0], ["F", "4c", 0.0912, 0.25, 0], ["F", "4d", 0.0729, 0.5151, 0.25], ["F", "8e", 0.2886, 0.5572, 0.546]], "relaxed_in": "r²SCAN", "starting_structure": "a guess, made by putting other elements into another crystal's structure, and relaxing or resizing it with learned potentials"}, "ground_state": {"method": "r²SCAN", "program": "dft", "energy_above_hull_meV_per_atom": 0, "magnetic_order": "none"}, "notes_on_the_results": {"notes": ["Among the atoms of In, Vzz lies along 4 different directions.", "By Löwdin's projections, In's p orbital along the axis of Vzz holds 0.34 electrons, and the two across it 0.31 each on average. These counts move charge from anions to cations, so they compare only between sites with like neighbours, and to about 0.03 electron. In our tests an imbalance of under 0.2 electron followed the gradient poorly.", "The remaining notes are on the crystal's structure and ground state.", "Learned potentials relaxed some other structures of this formula and put them higher, and DFT didn't calculate them, so one may still be lower."]}, "run_times": {"this_property": ["r²SCAN single point with electric field gradients (24 atoms, 96 k-points): 9 s on 16 vCPUs (Intel Xeon).", "r²SCAN single point (24 atoms, 96 k-points): 20 s on 16 vCPUs (Intel Xeon).", "Together these used 7.7 vCPU-minutes."]}}